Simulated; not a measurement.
{"formula": "BaSb(PO4)2", "space_group": "P-3", "property": "Mössbauer parameters", "of": {"nucleus": "121Sb"}, "method": {"name": "r²SCAN", "program": "dft", "known_error": "In our tests its isomer shifts missed 16 measured ones by 0.5 mm/s on average, and its quadrupole couplings missed 83 measured ones of various elements, three of them Sb's, by 10% in the median."}, "notes": ["The parameters are for atoms at rest. Velocities are for the γ ray of 37.13 keV. The coupling is eQVzz, for the ground level's tabulated quadrupole moment Q of −543 mb (Stone, IAEA, INDC(NDS)-0833, 2021).", "The hyperfine field rests on the calculated magnetic order, leaves out its orbital and dipolar parts, and isn't given as a value. At Sb in Pd₂MnSb it was 15% too large (Phys. Rev. C 13, OSTI 7362589).", "The isomer shift is against InSb, from the density at the nucleus by a straight line that is fitted to the measured shifts of 16 sites. In our tests that line put InSb itself at +0.47 mm/s, and not at zero. How well it ranks similar crystals hasn't been tested.", "Spin–orbit coupling is left out, which can move the gradients at and beside Sb. In our tests it moved some heavy elements' by next to nothing, and Bi's in Bi₂Se₃ by over half.", "The gradients are those of the magnetic state, whose order, uneven filling of the orbitals or slight distortion can give a site a gradient or an asymmetry that the structure's symmetry forbids.", "The remaining notes are on the crystal's structure and ground state.", "r²SCAN can choose the wrong magnetic order, or give one to a crystal that really has none."], "caution": "The crystal's structure or ground state is in some doubt; see the notes after the results.", "values": {"sites": {"Sb": {"isomer_shift_mm_per_s": -3.9, "quadrupole_coupling_mm_per_s": 1.13, "Vzz_1e21_V_per_m2": -2.59, "asymmetry": 0, "Vzz_axis": "along c", "contact_hyperfine_field_T": null}}}, "structure": {"cell": {"a": 4.948, "c": 7.962}, "sites": [["Ba", "1a", 0, 0, 0], ["Sb", "1b", 0, 0, 0.5], ["P", "2d", "1/3", "2/3", 0.2667], ["O", "2d", "1/3", "2/3", 0.0766], ["O", "6g", 0.0561, 0.3541, 0.3301]], "relaxed_in": "r²SCAN", "starting_structure": "a calculated one from the Alexandria database"}, "ground_state": {"method": "r²SCAN", "program": "dft", "energy_above_hull_meV_per_atom": 82, "magnetic_order": "antiferromagnetic", "kind_of_order_is_decided_in_this_method": false}, "notes_on_the_results": {"notes": ["At Sb the calculation gives a contact hyperfine field of size 917.1 T.", "By Löwdin's projections, Sb's valence shell holds 1.48 s and 1.57 p electrons, of which the p orbital along the axis of Vzz holds 0.53 electrons, and the two across it 0.52 each on average. These counts move charge from anions to cations, so they compare only between sites with like neighbours, and to about 0.03 electron. In our tests an imbalance of under 0.2 electron followed the gradient poorly. In a few test crystals an s electron was worth about −19 mm/s of shift, and a p electron +1.", "The remaining notes are on the crystal's structure and ground state.", "The magnetic order is undecided, since the lowest states are too close to rank with confidence.", "The gap depends on the order: in r²SCAN and on the same k-points, another state, with a net moment of 1.0 μB per formula unit, has a gap that is 0.17 eV narrower.", "In r²SCAN, a gap as narrow as this crystal's is often half the real one, or less.", "By the formula's charges, its Sb has a partly filled s shell, so in the real crystal those ions may split into two valences, and have no moments. In our tests the lowest forms of BaBiO₃, SrBiO₃ and BiO₂ had two Bi sites and no moments."]}, "run_times": {"this_property": ["r²SCAN single point with electric field gradients (24 atoms, 144 k-points, spin-polarised): 20 s on 16 vCPUs (AMD EPYC).", "r²SCAN single point (24 atoms, 144 k-points, spin-polarised): 23 s on 16 vCPUs (AMD EPYC).", "Together these used 11 vCPU-minutes."]}}